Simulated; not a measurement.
{"formula": "Sr2YbRuO6", "space_group": "P2_1/c", "property": "band gap", "method": {"name": "HSE06, without phonons or spin–orbit coupling", "program": "dft", "known_error": "In our one test on a magnet of a 4d or 5d metal HSE06's gap was about 2 eV wider than the measured one, and in 44 magnetic insulators of 3d metals it missed by 0.7 eV on average."}, "notes": ["Whether the gap is direct is judged in the zone of the magnetic cell, which is twice as large as the crystal's primitive cell and folds its bands.", "Excitations within a partly filled d shell can absorb light far below this gap.", "Spin–orbit coupling, which is left out, splits a partly filled f shell, and may change this gap markedly.", "The remaining notes are on the crystal's structure and ground state.", "r²SCAN binds trivalent Yb too weakly, by about 0.6 eV for each Yb atom beyond its usual error, and divalent YbCl₂ by 0.4, in our tests against measurement. It also puts Yb's filled 4f levels too high, which narrows the gap of a compound of divalent Yb or closes it.", "The magnetic orders were compared without spin–orbit coupling, which is strong on Ru, and can change which is lowest.", "r²SCAN can choose the wrong magnetic order, or give one to a crystal that really has none."], "caution": "The crystal's structure or ground state is in some doubt; see the notes after the results.", "values": {"band_gap_eV": 2.74, "gap_type": "indirect, but nearly direct", "least_direct_gap_eV": 2.75, "band_gap_with_spin_orbit_eV": null}, "structure": {"cell": {"a": 5.742, "b": 5.745, "c": 9.918, "beta": 125.07}, "sites": [["Sr", "4e", 0.2569, 0.029, 0.7509], ["Yb", "2a", 0, 0, 0], ["Ru", "2d", 0.5, 0, 0.5], ["O", "4e", 0.1976, 0.0143, 0.2645], ["O", "4e", 0.2673, 0.7052, 0.0342], ["O", "4e", 0.3343, 0.2307, 0.0365]], "relaxed_in": "r²SCAN", "starting_structure": "a calculated one from the Materials Project"}, "ground_state": {"method": "r²SCAN", "program": "dft", "energy_above_hull_meV_per_atom": 0, "band_gap_eV": 0.79, "band_gap_with_spin_orbit_eV": 0.69, "magnetic_order": "antiferromagnetic"}, "notes_on_the_results": {"notes": ["HSE06 with spin–orbit coupling isn't set up here for magnets. The change that the coupling makes in r²SCAN would leave a gap of 2.64 eV, but what it does to this partly filled shell there needn't hold in HSE06.", "The remaining notes are on the crystal's structure and ground state.", "The ground state's band edges weren't searched for again with spin–orbit coupling, so its gap with that may be too wide."]}, "run_times": {"this_property": ["HSE06 single point with band energies (40 atoms, 16 k-points, bands at 4 k-points, spin-polarised): 46 min on 32 vCPUs (AMD EPYC)."]}}